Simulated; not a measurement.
{"formula": "Y2CuGe", "space_group": "P2_1/m", "property": "magnetic ground state among collinear orders", "method": {"name": "r²SCAN", "program": "dft", "known_error": "On metals with no moment on V to Ni or in an f shell in our tests, it told rightly whether a magnet has a net moment or is an antiferromagnet in 4 of 7, gave moments to 7 of 18 that have no magnetic order, and made weak magnets' moments several times too large. Its competing phases and elements may have used any of our builds. Put on one zero, their energies agreed within 0.13 meV per atom in nine of ten, but about one magnetic run in fifty ended in another state."}, "notes": ["The moments are spins alone, and a site's is that within a sphere whose radius is about 0.4 of its atom's shortest bond.", "A label such as Y1 counts that element's sites, in the structure's order.", "The polarisation is averaged over about 0.1 eV.", "r²SCAN can give a metal moments that are too large, or that the real one lacks, and can choose the wrong order."], "caution": "Some of these results are doubtful; see the notes after them.", "structure": {"cell": {"a": 5.883, "b": 4.154, "c": 7.767, "beta": 109.48}, "sites": [["Y", "2e", 0.2062, 0.25, 0.4152], ["Y", "2e", 0.2147, 0.25, 0.9387], ["Cu", "2e", 0.628, 0.25, 0.7797], ["Ge", "2e", 0.6506, 0.25, 0.2906]], "relaxed_in": "r²SCAN", "starting_structure": "a calculated one from the Alexandria database"}, "values": {"magnetic_order": "ferromagnetic", "kind_of_order_is_decided_in_this_method": false, "net_moment_μB_per_formula_unit": 0.86, "magnetisation_T": 0.11, "site_moments_μB": {"Y1": 0.14, "Y2": 0.17, "Ge": -0.03}, "spin_polarisation_at_fermi_level_percent": 46, "list_of_orders": [{"order": "parallel spins", "energy_meV_per_magnetic_atom": 0}, {"order": "no moments", "energy_meV_per_magnetic_atom": 31}]}, "ground_state": {"method": "r²SCAN", "program": "dft", "energy_above_hull_meV_per_atom": 39}, "notes_on_the_results": {"notes": ["A rougher run with slight opposed spins ended close enough in energy to parallel spins that those may not be the lowest, so the kind of order isn't decided.", "By their coarse meshes of k-points, the list's energies can be several meV off.", "This is the lowest state found from 12 collinear starts. The list's distances and energies, per Y, are from rougher runs with fewer k-points, on the structure relaxed from parallel spins. With the two compared states relaxed and with the full k-points, the best other state lies 23 meV per Y higher. One rougher run, whose opposed spins are slight within the atomic spheres, ended 8.7 meV per Y above parallel spins, and isn't counted among the other states. So parallel spins may lead by less or not at all."]}}